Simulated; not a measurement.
{"step": "N2H4* → 2 NH2*", "covered_by": "(EtCp)*, 3 in the cell, or 1.7 a nm²", "abbreviations": {"EtCp": "ethylcyclopentadienyl, C7H9"}, "face": "Rh(211)", "about": "Part of a network of reactions for the thermal atomic layer deposition of Rh on itself. The slab was cut from the crystal at rev-vdW-DF2's lattice (a = 3.811 Å), and is 8.4 Å thick, with its lowest 50% of atoms held. It has (111) terraces three atoms wide, between (100) steps. In rev-vdW-DF2's tests of this slab with Cl, CO and an adatom, a finer k-mesh than the energies' moved an energy of adsorption by up to 0.02 eV (1.3%), a wider cell (where the site was the same) by 0.006 eV (0.4%), and more held layers by 0.03 eV (1.7%), where the percentages are of those energies' mean size. The clean slab has no moment in rev-vdW-DF2, but r²SCAN+rVV10 has a magnetic state that is 2 meV an atom lower, which isn't used.", "method": "Plane-wave PAW DFT in our DFT code. rev-vdW-DF2 made the structures and vibrations, from starts that learned potentials proposed, and r²SCAN+rVV10, optB88-vdW and RPBE are single points on those structures. optB88-vdW is close kin to rev-vdW-DF2, so their agreement shows little. RPBE has no dispersion, so it binds large fragments too weakly, to the slab and to each other. A star marks what is adsorbed. Energies are electronic, with no zero-point energy unless they say so. PET-MAD ran with D3 dispersion. The slab is Rh120, with its lowest 60 atoms held, in a cell of 1.78 nm² by 25 Å, with a dipole correction. Its k-mesh is 2×2 shifted for structures and 2×2 shifted for energies, which are extrapolated from a Gaussian smearing of 0.2 eV. Each energy had a search for lower electronic states. rev-vdW-DF2's also tested for a magnet, and the other methods have spin only where it found one. In a bond or a structure the slab's atoms are marked (s) and the layer's (l), and z is from the slab's highest atom under the layer alone. Atoms count as bonded within 1.22 times the sum of their covalent radii plus 0.1 Å, and hollows of different stacking aren't told apart. Wavenumbers are with the slab held still, so by the reduced mass the stretch of a bond to one of its atoms is too low, by up to about half where that atom is much the lighter. The layer is held still too, so the stretch of a heavy atom's bond to one of its light atoms can be several times too low. The layer's copies are spectators, and whatever the equation names is added to them. Every structure has that same count, which stay whole on the slab but are arranged anew, and its energy is taken against the layer alone, as its own search arranged it, which needn't be the lowest way. What is added can squeeze the spectators into the rest of a small cell, which can cost more than on a wide face at this coverage. Only a metal atom that is added, bare or in a complex, may bond to spectators, and not if one of its ligands is their like. Any other bond to one counts as another species, and so as another step. Whether such a layer would form, or last at a process's temperature, isn't tested here. Each reactant and product is at its lowest found, in a cell of its own with the whole layer.", "the_layer_alone_in_rev-vdW-DF2": {"copies_by_their_bonds": {"C to 1 Rh (×5)": 3}}, "search": "The learned potential PET-MAD began 18 scans and 40 guesses with the bonds half made, tried tops in 64 further arrangements of the spectators, and refined the lowest. DFT tried 3 of its lowest paths, and a lower one may exist. Moves between sites, of the spectators too, are taken to be faster than the step.", "known_errors": ["Against 15 barriers of small molecules on Ru, Rh, Ir and NiAl, derived from measurements (three are those of functionals that match molecular beams, one of them RPBE), the mean absolute error was 0.41 eV (46% of the mean size) in rev-vdW-DF2, 0.50 (55%) in r²SCAN+rVV10, 0.35 (39%) in optB88-vdW and 0.16 (18%) in RPBE. On average rev-vdW-DF2 put the 7 from the gas 0.56 eV (77%) too low, the 5 splittings on the surface 0.29 eV (31%) too low and the 3 recombinations 0.28 eV (22%) too high. In rev-vdW-DF2, 29 differences between them of over 0.2 eV (0.87 on average) were 58% off, and 86% had the right sign. So rev-vdW-DF2 missed our pass mark (0.2 eV and 25%, with differences under 50% off and 85% right in sign). RPBE met it. Trends between faces are barely tested. No measured case had a halogen, a precursor or a large ligand, or was on Mo or a silicide.", "That check is of clean faces. Among spectators only two values were checked, water's binding among O on Ru and CO's barrier to burning among O on Rh (with 0.44 of a layer, against the measured 0.5), and the mean absolute error was 0.18 eV (20% of the mean size) in rev-vdW-DF2, 0.33 (37%) in r²SCAN+rVV10, 0.18 (21%) in optB88-vdW and 0.27 (30%) in RPBE. These are too few for a pass.", "A lower arrangement may exist. A fragment that is no step's reactant has seldom had such a start.", "Of 161 random states and tops on covered faces, a search twice as long from another seed found one lower by over 0.1 eV for 29 (18%), by 1.12 eV at most, and only a higher one for 25. It found one for 1 of the 2 that had none.", "In 14 random cases with no spin in the narrower cells, VASP's r²SCAN+rVV10 gave the saddles' heights over their two ends within 0.008 eV of this program's on average (1.0% of their mean size), and 0.04 eV at worst."], "outcome": "The top is a saddle that was converged on DFT's forces, with a negative curvature along its mode. DFT relaxations from its two sides gave the structures before and after it. Those could stop at 0.05 eV/Å, so either may be a shelf and no true minimum.", "top_above_the_reactants_eV": {"covered": {"rev-vdW-DF2": 0.29, "r²SCAN+rVV10": 0.39, "optB88-vdW": 0.24, "RPBE": 0.18, "range": "0.21 eV, 76% of their mean size (0.15 eV without RPBE)"}, "clean": {"rev-vdW-DF2": 0.36, "r²SCAN+rVV10": 0.46, "optB88-vdW": 0.32, "RPBE": 0.26}}, "top_above_the_free_molecule_eV": {"covered": {"rev-vdW-DF2": -1.17, "r²SCAN+rVV10": -1.25, "optB88-vdW": -1.21, "RPBE": -0.4, "range": "0.85 eV, 84% of their mean size (0.08 eV without RPBE)", "signs": "agree"}, "clean": {"rev-vdW-DF2": -1.43, "r²SCAN+rVV10": -1.52, "optB88-vdW": -1.44, "RPBE": -0.67}}, "top_above_the_products_eV": {"covered": {"rev-vdW-DF2": 2.53, "r²SCAN+rVV10": 2.77, "optB88-vdW": 2.5, "RPBE": 2.45, "range": "0.32 eV, 12% of their mean size (0.27 eV without RPBE)"}, "clean": {"rev-vdW-DF2": 2.46, "r²SCAN+rVV10": 2.69, "optB88-vdW": 2.44, "RPBE": 2.39}}, "reaction_energy_eV": {"covered": {"rev-vdW-DF2": -2.24, "r²SCAN+rVV10": -2.38, "optB88-vdW": -2.26, "RPBE": -2.27, "range": "0.14 eV, 6% of their mean size (0.14 eV without RPBE)", "signs": "agree"}, "clean": {"rev-vdW-DF2": -2.1, "r²SCAN+rVV10": -2.23, "optB88-vdW": -2.12, "RPBE": -2.12}}, "rise_of_the_top_from_the_clean_face_eV": {"rev-vdW-DF2": 0.26, "r²SCAN+rVV10": 0.27, "optB88-vdW": 0.23, "RPBE": 0.27, "range": "0.04 eV, 16% of their mean size (0.04 eV without RPBE)", "signs": "agree"}, "rates": {"about": "By transition-state theory, at kT/h over the highest in free energy of the top and the two sides, with no tunnelling, diffusion or count of equivalent paths. Where two fragments meet, a constant is per site, and is to be multiplied by both coverages. The adsorbate's atoms vibrate harmonically on a rigid slab, with imaginary modes and those under 50 cm⁻¹ raised to that, which understates the entropy of what is loosely bound. They leave out the layer's own vibrations and the entropy of its arrangements.", "°C": [200, 300, 400], "forward": {"rev-vdW-DF2_zero_point_change_to_the_top_eV": -0.1, "rev-vdW-DF2_prefactor_over_the_top_at_300_°C_per_s": "1.3e+13", "log10_rate_constant_per_s": {"rev-vdW-DF2": [11.1, 11.5, 11.8], "r²SCAN+rVV10": [10.0, 10.6, 11.1], "optB88-vdW": [11.6, 11.9, 12.2], "RPBE": [12.3, 12.5, 12.6], "range": [2.3, 1.9, 1.5], "range_without_RPBE": [1.6, 1.3, 1.1]}}, "backward": {"rev-vdW-DF2_zero_point_change_to_the_top_eV": -0.01, "rev-vdW-DF2_prefactor_over_the_top_at_300_°C_per_s": "1.1e+13", "log10_rate_constant_per_s": {"rev-vdW-DF2": [-13.7, -9.0, -5.7], "r²SCAN+rVV10": [-16.4, -11.2, -7.6], "optB88-vdW": [-13.4, -8.8, -5.5], "RPBE": [-12.9, -8.4, -5.2], "range": [3.5, 2.8, 2.4], "range_without_RPBE": [3.0, 2.4, 2.1]}}, "from_the_gas": {"about": "Of an ideal gas that is trapped at every collision, and then either leaves or takes this step, on 15 sites a nm². It assumes a free way to where the path begins, which may be a ready hole in the layer, so the real chance may be orders of magnitude lower.", "collisions_per_site_and_s_at_10_Pa": [14000.0, 13000.0, 12000.0], "log10_chance_per_collision_if_the_way_in_is_free": {"rev-vdW-DF2": [0.0, 0.0, 0.0], "r²SCAN+rVV10": [0.0, 0.0, 0.0], "optB88-vdW": [0.0, 0.0, 0.0], "RPBE": [-0.1, -0.3, -0.5], "range": [0.1, 0.3, 0.5], "range_without_RPBE": [0.0, 0.0, 0.0]}}}, "in_rev-vdW-DF2": {"apart": {"N2H4*": "N to 1 Rh (×2)", "NH2*": "N to 2 Rh"}, "along_the_path": {"before": {"eV_against_the_top_on_the_structures_mesh": -0.29, "parting_N1–N4_Å": 1.46, "bonded": "N to 1 Rh (×2)"}, "top": {"eV_against_the_top_on_the_structures_mesh": 0.0, "parting_N1–N4_Å": 1.84, "bonded": "N to 1 Rh (×2)"}, "after": {"eV_against_the_top_on_the_structures_mesh": -2.23, "parting_N1–N4_Å": 3.01, "bonded": "N to 2 Rh (×2)"}}, "at_the_top": {"bonds_to_the_slab_Å": {"N1–Rh(s)": [2.01], "N4–Rh(s)": [2.02]}, "own_bonds_Å": {"N1–H2": 1.03, "N1–H3": 1.03, "N4–H5": 1.03, "N4–H6": 1.03}, "bader_charge_e": -0.04, "bader_charges_e": {"N1": -0.75, "H2": 0.36, "H3": 0.37, "N4": -0.75, "H5": 0.36, "H6": 0.36}, "work_function_eV": {"the_layer_alone": 3.95, "with_it": 3.52}, "wavenumbers_cm-1": "381i 59 79 201 407 424 524 543 802 864 895 907 1437 1469 3299 3307 3407 3413", "to_the_nearest_spectators_Å": ["H6–H(l) 2.37", "H3–H(l) 2.90", "H5–H(l) 3.24"], "structure_Å": "N1 0.00 0.00 1.96; H2 0.83 -0.10 2.55; H3 -0.82 -0.39 2.45; N4 -0.33 1.81 1.98; H5 0.47 2.17 2.52; H6 -1.18 1.88 2.55; Rh(s) 0.14 -0.37 -0.01; Rh(s) -0.41 2.27 0.02; H(l) -2.40 3.85 2.07; H(l) -3.52 0.30 3.26; H(l) 2.70 4.40 1.79"}}, "notes": ["Some of the clean face's values are from a cell of another width."], "doubts": ["The barrier to getting through the layer from the gas has no estimate here, and may be what limits this step."], "run_times": ["a search for a fragment's layers with the learned potential PET-MAD (280 atoms): 9,642 s on 16 vCPUs (AMD EPYC).", "anneals by molecular dynamics, and relaxations with a learned potential, and not DFT (168 atoms): 119 s on one shared H100.", "relaxations with a learned potential, and not DFT (168 atoms): 2 s on one shared H100.", "rev-vdW-DF2 relaxation of a slab in our DFT code, 4 runs (168 atoms): 383 to 603 s each on 16 vCPUs (AMD EPYC).", "rev-vdW-DF2 single point on a slab in our DFT code, with a search for lower electronic states, 4 runs (168 to 174 atoms): 90 to 859 s each on 16 vCPUs (AMD EPYC, Intel Xeon).", "a search for a fragment's poses with the learned potential PET-MAD (126 atoms): 381 s on 16 vCPUs (AMD EPYC).", "a search for a step's saddles with the learned potential PET-MAD, 2 runs (126 to 174 atoms): 1,325 to 2,212 s each on 16 vCPUs (AMD EPYC).", "a search for a fragment's poses among spectators with the learned potential PET-MAD (174 atoms): 853 s on 16 vCPUs (Intel Xeon).", "rev-vdW-DF2 search for a saddle and its ends in our DFT code, with the learned potential PET-MAD choosing the steps (174 atoms): 2,740 s on 16 vCPUs (AMD EPYC).", "r²SCAN+rVV10 single point on a slab in our DFT code, with a search for lower electronic states, 2 runs (168 to 174 atoms): 376 to 410 s each on 16 vCPUs (Intel Xeon).", "optB88-vdW single point on a slab in our DFT code, with a search for lower electronic states, 2 runs (168 to 174 atoms): 95 to 128 s each on 16 vCPUs (AMD EPYC, Intel Xeon).", "RPBE single point on a slab in our DFT code, with a search for lower electronic states, 2 runs (168 to 174 atoms): 76 to 163 s each on 16 vCPUs (AMD EPYC, Intel Xeon).", "rev-vdW-DF2 force constants of an adsorbate by finite differences in our DFT code (174 atoms): 2,136 s on 16 vCPUs (AMD EPYC)."]}